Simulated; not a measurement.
{"formula": "WN", "space_group": "P-6m2", "property": "electric field gradients and quadrupole couplings", "method": {"name": "r²SCAN", "program": "dft", "known_error": "In our tests on 74 crystals, 83 quadrupole couplings of various elements lay typically 10% from the measured ones, and within 25% four times in five, though small ones can be far off."}, "notes": ["The gradients are for atoms at rest. Vzz is the tensor's principal value of largest size. A coupling is the size of eQVzz/h, for the isotope's tabulated quadrupole moment Q (Stone, IAEA, INDC(NDS)-0833, 2021).", "Spin–orbit coupling is left out, which can move the gradients at and beside W. In our tests it moved some heavy elements' by next to nothing, and Bi's in Bi₂Se₃ by over half.", "We haven't compared a gradient at W with measurement, so the known error doesn't cover it.", "The remaining notes are on the crystal's structure and ground state.", "A real form can lie above another if it is made at high pressure or temperature. DFT can also misrank two forms, as r²SCAN puts rutile above anatase, and hcp Co above bcc."], "caution": "Some of these results are doubtful; see the notes after them.", "values": {"sites": {"W": {"Vzz_1e21_V_per_m2": 16.8, "asymmetry": 0.0}, "N": {"Vzz_1e21_V_per_m2": 0.76, "asymmetry": 0.0, "Vzz_axis": "along c", "isotope": "14N", "quadrupole_coupling_size_MHz": 0.378, "highest_NQR_line_MHz": 0.283}}}, "structure": {"cell": {"a": 2.852, "c": 2.891}, "sites": [["W", "1a", 0, 0, 0], ["N", "1d", "1/3", "2/3", 0.5]], "relaxed_in": "r²SCAN", "starting_structure": "a calculated one from the Materials Project"}, "ground_state": {"method": "r²SCAN", "program": "dft", "energy_above_hull_meV_per_atom": 326, "magnetic_order": "none"}, "notes_on_the_results": {"notes": ["By Löwdin's projections, N's p orbital along the axis of Vzz holds 1.38 electrons, and the two across it 1.40 each on average. These counts move charge from anions to cations, so they compare only between sites with like neighbours, and to about 0.03 electron. So small an imbalance says little about the gradient.", "At W, a coarser mesh of k-points may change the gradient by up to a quarter, or by 0.04 × 10²¹ V/m² where it is small.", "The remaining notes are on the crystal's structure and ground state.", "The crystal lies 326 meV per atom above another structure of this formula, one from OQMD in space group Pm-3m."]}, "run_times": {"this_property": ["r²SCAN single point with electric field gradients, 2 runs (2 atoms): 8 s (23,548 k-points) and 16 s (39×39×39 k-mesh) on 4 vCPUs (AMD EPYC).", "r²SCAN single point (2 atoms, 23×23×23 k-mesh): 5 s on 4 vCPUs (AMD EPYC).", "Together these used 1.9 vCPU-minutes."]}}